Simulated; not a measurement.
{"formula": "Ca5As3F", "space_group": "I4/mcm", "property": "band gap under pressure", "method": {"name": "r²SCAN, from cells of slightly less and more volume with the shape and atoms relaxed, at 0 K", "program": "dft", "known_error": "In our tests of r²SCAN on nine mostly stiff crystals without moments, the gap's dE/d ln V was on average 1.0 eV from the measured one and its dE/dP 7 meV per GPa, though a soft crystal's error per GPa can be many times that."}, "notes": ["The remaining notes are on the crystal's structure and ground state.", "The gap in r²SCAN is typically 20 to 30% too narrow, by our tests."], "values": {"gap_slope_with_pressure_meV_per_GPa": -35.1, "gap_slope_with_log_volume_eV": 1.78, "least_direct_gap_slope_with_log_volume_eV": -1.61, "hydrostatic_bulk_modulus_GPa": 50.5}, "structure": {"cell": {"a": 8.008, "c": 13.416}, "sites": [["Ca", "4c", 0, 0, 0], ["Ca", "16l", 0.1514, 0.6514, 0.137], ["As", "4a", 0, 0, 0.25], ["As", "8h", 0.3437, 0.8437, 0], ["F", "4b", 0, 0.5, 0.25]], "relaxed_in": "r²SCAN", "starting_structure": "a guess, made by putting other elements into another crystal's structure, and relaxing or resizing it with learned potentials"}, "ground_state": {"method": "r²SCAN", "program": "dft", "energy_above_hull_meV_per_atom": 0, "band_gap_eV": 1.35, "magnetic_order": "none"}, "notes_on_the_results": {"notes": ["With 2% less and more volume (steps of 0.02 in ln V), and the shape and atoms relaxed, the pressure changes by +1.05 and −0.97 GPa, which is a bulk modulus of 50.5 GPa. Each 1% of volume changes a by 0.34% and c by 0.32%.", "The r²SCAN gap changes by −36 meV when squeezed and by +35 meV when stretched, so dE/d ln V is 1.78 eV and dE/dP is −35.1 meV per GPa.", "The least direct gap changes by +32 meV when squeezed and by −32 meV when stretched, so its dE/d ln V is −1.61 eV and its dE/dP is 31.8 meV per GPa."]}, "run_times": {"this_property": ["r²SCAN relaxation in a fixed cell, 5 runs (18 atoms, 5×5×5 k-mesh): from 9 s (1 step) to 19 s (4 steps) on 16 vCPUs (AMD EPYC), summing to 65 s.", "r²SCAN single point with band energies, 3 runs (18 atoms, 3×3×3 k-mesh, bands at 31 k-points): 8 to 10 s each on 16 vCPUs (AMD EPYC), summing to 28 s.", "Together these used 25 vCPU-minutes."]}}